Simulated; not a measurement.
{"formula": "LaSb3S6", "space_group": "P2_1/m", "property": "orbital make-up of the electronic states", "method": {"name": "r²SCAN+rVV10, with Löwdin's projections of the states", "program": "our DFT code", "known_error": "In our tests on 61 crystals, our DFT code and VASP agreed within 0.05 eV on a centre and 1 point on a share nine times in ten, but another choice of orbitals often changes a share by 10 to 60% of itself, and typically moves a centre by 0.1 eV, or by 0.3 for an early metal's d and 0.7 for a metal's p."}, "notes": ["Our DFT code projects the states on free atoms' orbitals, made orthogonal by Löwdin's method, and our own script averages over energy, so counts and shares are approximate.", "A shell's centre is the mean energy of the middle 80% of its filled states, over all its element's atoms, and its marks are the means around their 10% and 90% points. Its count includes its share of the bonds, so a formally empty shell has one too.", "Energies are from the valence-band top, and states are counted down to −12 eV, or −17 for La 5d, Sb 5s, Sb 5p and S 3p. A shell may have gaps between its marks, so its centre is a mean and needn't be a level. Weight in a distant band can pull a mark far out, and the centre too.", "The shares of the highest filled and the lowest empty state are means over any states that are degenerate with them. Those within 0.3 eV can differ, since a flatter band nearby can outweigh that state.", "The rest of the states lies in shells that aren't named, such as most elements' outer s, or in no orbital, as between the atoms. Most metals' empty p shells aren't projected on, so their neighbours' counts and shares take in part of that weight.", "The d shell of La is wide enough to take in part of the neighbours' states, so its weight in the filled states can be too high.", "The f shell of La is empty in the free atom, so its count is mixed in from other states, and its weight in the filled states depends much on the projection.", "These states are calculated without spin–orbit coupling, which would split Sb 5p.", "The remaining notes are on the crystal's structure and ground state.", "Without spin–orbit coupling, a narrow gap in r²SCAN+rVV10 of a compound of Sb, Te, Hg or Tl can be too wide as well as too narrow."], "values": {"filled_shells": {"La 5d": {"electrons_per_atom": 1.8, "centre_eV": null, "lower_mark_eV": null, "upper_mark_eV": -1.2}, "La 4f": {"electrons_per_atom": 0.2, "centre_eV": -1.73, "lower_mark_eV": -4.2, "upper_mark_eV": -0.6}, "Sb 5s": {"electrons_per_atom": 1.9, "centre_eV": -8.24, "lower_mark_eV": -13.5, "upper_mark_eV": -1.3}, "Sb 5p": {"electrons_per_atom": 2.4, "centre_eV": null, "lower_mark_eV": null, "upper_mark_eV": -1.5}, "S 3p": {"electrons_per_atom": 4.6, "centre_eV": -2.57, "lower_mark_eV": -5.6, "upper_mark_eV": -0.9}}, "shares_within_0.3_eV_of_the_valence_band_top_percent": {"S 3p": 71, "Sb 5s": 12, "Sb 5p": 11, "La 5d": 2, "La 4f": 1, "the rest": 3}, "shares_within_0.3_eV_of_the_conduction_band_bottom_percent": {"Sb 5p": 54, "S 3p": 19, "Sb 5s": 6, "La 5d": 3, "La 4f": 1, "the rest": 18}, "shares_of_the_highest_filled_state_percent": {"S 3p": 74, "Sb 5s": 11, "Sb 5p": 10, "La 4f": 2, "the rest": 3}, "shares_of_the_lowest_empty_state_percent": {"Sb 5p": 55, "S 3p": 16, "Sb 5s": 6, "La 5d": 3, "the rest": 20}}, "structure": {"cell": {"a": 11.449, "b": 3.902, "c": 11.624, "beta": 100.1}, "sites": [["La", "2e", 0.1858, 0.25, 0.0255], ["Sb", "2e", 0.336, 0.25, 0.4172], ["Sb", "2e", 0.5838, 0.25, 0.1634], ["Sb", "2e", 0.9718, 0.25, 0.6979], ["S", "2e", 0.122, 0.25, 0.4484], ["S", "2e", 0.272, 0.25, 0.7894], ["S", "2e", 0.62, 0.25, 0.4417], ["S", "2e", 0.6176, 0.25, 0.96], ["S", "2e", 0.7873, 0.25, 0.7774], ["S", "2e", 0.9604, 0.25, 0.121]], "relaxed_in": "r²SCAN+rVV10", "starting_structure": "a calculated one from the Open Quantum Materials Database"}, "ground_state": {"method": "r²SCAN+rVV10", "program": "our DFT code", "energy_above_hull_meV_per_atom": 4, "magnetic_order": "none"}, "notes_on_the_results": {"notes": ["Part of La 5d lies far down, among the s bands, which pull its lower mark down to −12.5 eV, and can pull its centre too, which comes out at −3.88 eV, so neither is given as a value.", "Part of Sb 5p lies far down, among the s bands, which pull its lower mark down to −12.2 eV, and can pull its centre too, which comes out at −4.45 eV, so neither is given as a value."]}, "run_times": {"this_property": ["Our DFT code, r²SCAN+rVV10 single point with density of states (20 atoms, 63 k-points, 350-point k-mesh for the density of states): 60 s on 16 vCPUs (AMD EPYC)."]}}